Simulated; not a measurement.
{"series": "Au adatoms at steps of Ir", "what_changes": "the step", "about": "These values are gathered from the members' own records, and the series may have further members that aren't given here. A pair of members is compared in the methods that have both. The methods disagree on it if two put it in opposite orders, each by more than any stated margin, and it's otherwise too close to tell if one is within that margin. Signs are counted likewise. A percentage is null where the mean size is within the margin. Agreement between methods doesn't show that they're right.", "quantities": [{"quantity": "barrier for hopping along the step's foot, in eV", "methods_and_checks": ["Plane-wave PAW in the DFT code. Sites and paths were searched on a learned potential that was corrected to each member's first method, and were converged in every semilocal one, while any hybrid's values are single points. The steps lie only four to six rows apart, and wider terraces weren't tried. That, the slab's thinness and its k-mesh can each move a small value by a large part of itself. A barrier for hopping is the highest saddle on the lowest route that was found from the adatom's lowest site to a copy of it, less that site's energy. Against 5 measured barriers along steps, r²SCAN+rVV10's median error is 35% (0.27 eV), and against 10 measured Ehrlich–Schwoebel barriers it is 0.15 eV (120% of their mean size), with 0.68 eV the worst. PBEsol's are 39% and 136%, and RPBE's 30% and 98%. Always guessing the median measured value would err by 18% and 0.05 eV (44%), so both miss our marks. It was noticed afterwards that one measured descent probably counts from a trap at the step's brink. Counted so, r²SCAN+rVV10's median error falls to 0.10 eV (85%), which still misses. Real steps have kinks, at which descent can be easier."], "members": [{"member": "a B step (with a triangular microfacet) of Ir(111)", "note": "Its own record lists a doubt.", "r²SCAN+rVV10": 0.475, "PBEsol": 0.547, "RPBE": 0.354}, {"member": "a close-packed step of Ir(100)", "r²SCAN+rVV10": 0.416, "PBEsol": 0.457, "RPBE": 0.32}, {"member": "an A step (with a square microfacet) of Ir(111)", "r²SCAN+rVV10": 0.514, "PBEsol": 0.557, "RPBE": 0.423}], "agreement": {"margin": 0.02, "all methods": {"on_each_member's_sign": {"agree": 3, "disagree": 0}, "on_each_pair's_order": {"agree": 2, "disagree": 0, "too_close_to_tell": 1}}, "PBEsol against r²SCAN+rVV10": {"on_each_member's_sign": {"agree": 3, "disagree": 0}, "on_each_pair's_order": {"agree": 2, "disagree": 0, "too_close_to_tell": 1}, "mean_difference": 0.052, "mean_absolute_difference_as_percent_of_the_mean_size": 11.1, "mean_absolute_difference_in_changes_between_members_as_percent_of_their_mean_size": 31.6}, "RPBE against r²SCAN+rVV10": {"on_each_member's_sign": {"agree": 3, "disagree": 0}, "on_each_pair's_order": {"agree": 3, "disagree": 0}, "mean_difference": -0.103, "mean_absolute_difference_as_percent_of_the_mean_size": 21.9, "mean_absolute_difference_in_changes_between_members_as_percent_of_their_mean_size": 30.6}}}, {"quantity": "Ehrlich–Schwoebel barrier, by a hop, in eV", "methods_and_checks": ["Plane-wave PAW in the DFT code. Sites and paths were searched on a learned potential that was corrected to each member's first method, and were converged in every semilocal one, while any hybrid's values are single points. The steps lie only four to six rows apart, and wider terraces weren't tried. That, the slab's thinness and its k-mesh can each move a small value by a large part of itself. An Ehrlich–Schwoebel barrier is the descent's saddle less that of the terrace's hop. Against 5 measured barriers along steps, r²SCAN+rVV10's median error is 35% (0.27 eV), and against 10 measured Ehrlich–Schwoebel barriers it is 0.15 eV (120% of their mean size), with 0.68 eV the worst. PBEsol's are 39% and 136%, and RPBE's 30% and 98%. Always guessing the median measured value would err by 18% and 0.05 eV (44%), so both miss our marks. It was noticed afterwards that one measured descent probably counts from a trap at the step's brink. Counted so, r²SCAN+rVV10's median error falls to 0.10 eV (85%), which still misses. Real steps have kinks, at which descent can be easier."], "members": [{"member": "a B step (with a triangular microfacet) of Ir(111)", "note": "Its own record lists a doubt.", "r²SCAN+rVV10": -0.022, "PBEsol": -0.07, "RPBE": -0.115}, {"member": "a close-packed step of Ir(100)", "r²SCAN+rVV10": 0.089, "PBEsol": 0.055, "RPBE": 0.027}, {"member": "an A step (with a square microfacet) of Ir(111)", "r²SCAN+rVV10": -0.166, "PBEsol": -0.206, "RPBE": -0.257}], "agreement": {"margin": 0.02, "all methods": {"on_each_member's_sign": {"agree": 3, "disagree": 0}, "on_each_pair's_order": {"agree": 3, "disagree": 0}}, "PBEsol against r²SCAN+rVV10": {"on_each_member's_sign": {"agree": 3, "disagree": 0}, "on_each_pair's_order": {"agree": 3, "disagree": 0}, "mean_difference": -0.0407, "mean_absolute_difference_as_percent_of_the_mean_size": 44.0, "mean_absolute_difference_in_changes_between_members_as_percent_of_their_mean_size": 5.5}, "RPBE against r²SCAN+rVV10": {"on_each_member's_sign": {"agree": 3, "disagree": 0}, "on_each_pair's_order": {"agree": 3, "disagree": 0}, "mean_difference": -0.082, "mean_absolute_difference_as_percent_of_the_mean_size": 88.8, "mean_absolute_difference_in_changes_between_members_as_percent_of_their_mean_size": 12.2}}}, {"quantity": "energy at the step's foot, from the terrace, in eV", "methods_and_checks": ["Plane-wave PAW in the DFT code. Sites and paths were searched on a learned potential that was corrected to each member's first method, and were converged in every semilocal one, while any hybrid's values are single points. The steps lie only four to six rows apart, and wider terraces weren't tried. That, the slab's thinness and its k-mesh can each move a small value by a large part of itself. It is negative where the step's foot binds the adatom more strongly than the terrace does. It wasn't checked against measurements."], "members": [{"member": "a B step (with a triangular microfacet) of Ir(111)", "note": "Its own record lists a doubt.", "r²SCAN+rVV10": -0.671, "PBEsol": -0.719, "RPBE": -0.421}, {"member": "a close-packed step of Ir(100)", "r²SCAN+rVV10": -0.174, "PBEsol": -0.192, "RPBE": -0.036}, {"member": "an A step (with a square microfacet) of Ir(111)", "r²SCAN+rVV10": -0.873, "PBEsol": -0.913, "RPBE": -0.617}], "agreement": {"margin": 0.02, "all methods": {"on_each_member's_sign": {"agree": 3, "disagree": 0}, "on_each_pair's_order": {"agree": 3, "disagree": 0}}, "PBEsol against r²SCAN+rVV10": {"on_each_member's_sign": {"agree": 3, "disagree": 0}, "on_each_pair's_order": {"agree": 3, "disagree": 0}, "mean_difference": -0.0353, "mean_absolute_difference_as_percent_of_the_mean_size": 6.2, "mean_absolute_difference_in_changes_between_members_as_percent_of_their_mean_size": 4.3}, "RPBE against r²SCAN+rVV10": {"on_each_member's_sign": {"agree": 3, "disagree": 0}, "on_each_pair's_order": {"agree": 3, "disagree": 0}, "mean_difference": 0.215, "mean_absolute_difference_as_percent_of_the_mean_size": 37.5, "mean_absolute_difference_in_changes_between_members_as_percent_of_their_mean_size": 16.9}}}, {"quantity": "adsorption energy at the step's foot, in eV", "methods_and_checks": ["Plane-wave PAW in the DFT code. Sites and paths were searched on a learned potential that was corrected to each member's first method, and were converged in every semilocal one, while any hybrid's values are single points. The steps lie only four to six rows apart, and wider terraces weren't tried. That, the slab's thinness and its k-mesh can each move a small value by a large part of itself. An adsorption energy is from the clean slab and the free atom, and is negative where the atom binds. Against 26 measured adsorption energies of metal atoms, nearly all on metals, r²SCAN+rVV10's median error is 26% (0.53 eV; always guessing the measured median gives 15%), and it binds too strongly in 21. That misses our mark of 10%."], "members": [{"member": "a B step (with a triangular microfacet) of Ir(111)", "note": "Its own record lists a doubt.", "r²SCAN+rVV10": -4.118, "PBEsol": -4.067, "RPBE": -2.843}, {"member": "a close-packed step of Ir(100)", "r²SCAN+rVV10": -4.311, "PBEsol": -4.24, "RPBE": -3.008}, {"member": "an A step (with a square microfacet) of Ir(111)", "r²SCAN+rVV10": -4.33, "PBEsol": -4.257, "RPBE": -3.039}], "agreement": {"margin": 0.02, "all methods": {"on_each_member's_sign": {"agree": 3, "disagree": 0}, "on_each_pair's_order": {"agree": 2, "disagree": 0, "too_close_to_tell": 1}}, "PBEsol against r²SCAN+rVV10": {"on_each_member's_sign": {"agree": 3, "disagree": 0}, "on_each_pair's_order": {"agree": 2, "disagree": 0, "too_close_to_tell": 1}, "mean_difference": 0.065, "mean_absolute_difference_as_percent_of_the_mean_size": 1.5, "mean_absolute_difference_in_changes_between_members_as_percent_of_their_mean_size": 10.4}, "RPBE against r²SCAN+rVV10": {"on_each_member's_sign": {"agree": 3, "disagree": 0}, "on_each_pair's_order": {"agree": 2, "disagree": 0, "too_close_to_tell": 1}, "mean_difference": 1.29, "mean_absolute_difference_as_percent_of_the_mean_size": 30.3, "mean_absolute_difference_in_changes_between_members_as_percent_of_their_mean_size": 13.2}}}]}